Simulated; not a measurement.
{"formula": "Ba2Co(OH)6", "space_group": "P2_1/c", "property": "effective masses", "method": {"name": "r²SCAN+U without spin–orbit coupling or phonons, as the bare bands' conductivity masses, averaged over each edge's carriers at 300 K", "program": "The DFT code and BoltzTraP2 26.3.1"}, "notes": ["A carrier's mass is the harmonic mean over directions.", "The distance to the next band is the least at one k-point, among the states within 0.1 eV of the edge.", "The moments are held in their order, which a real crystal may have lost at 300 K. Another order, even of nearly the same energy, can halve or double a heavy mass.", "Values are capped at 50 mₑ. A heavier mass is only rough, and the interpolation's noise can make it far too light.", "These masses can depend strongly on the U, and with the same U two codes differed by a quarter in one of our tests. Real carriers in such a crystal may hop as small polarons, which are left out.", "Coordinates of k are in the reciprocal axes of the conventional cell.", "The remaining notes are on the crystal's structure and ground state.", "In our tests on oxides, the gap in r²SCAN with a U missed measured ones by 0.5 eV on average, and was about as often too wide as too narrow.", "r²SCAN+U can choose the wrong magnetic order, or give one to a crystal that really has none."], "caution": "Some of these results are doubtful; see the notes after them.", "values": {"electron_mass_mₑ": "over 50", "electron_masses_by_direction_mₑ": {"along b": 23, "at 9° from the normal to the ab plane": "over 50", "at 9° from a": "over 50"}, "electron_density_of_states_mass_mₑ": 15, "effective_density_of_conduction_states_at_300_K_per_cm3": 1.5e+21, "conduction_bottom_at": "zone-boundary point k = (0.5, 0, 0)", "distance_to_the_next_conduction_band_of_its_spin_eV": 0.21, "hole_mass_mₑ": 12, "hole_masses_by_direction_mₑ": {"at 10° from the normal to the bc plane": 7.9, "along b": 15, "at 10° from c": 20}, "hole_density_of_states_mass_mₑ": 12, "effective_density_of_valence_states_at_300_K_per_cm3": 1e+21, "valence_top_at": "Γ", "distance_to_the_next_valence_band_of_its_spin_eV": 0.01}, "structure": {"cell": {"a": 5.984, "b": 6.295, "c": 10.349, "beta": 124.94}, "sites": [["Ba", "4e", 0.2694, 0.0602, 0.7474], ["Co", "2a", 0, 0, 0], ["O", "4e", 0.1645, 0.0137, 0.2433], ["O", "4e", 0.2184, 0.7263, 0.0352], ["O", "4e", 0.3499, 0.2111, 0.0425], ["H", "4e", 0.2739, 0.1733, 0.4675], ["H", "4e", 0.3217, 0.5753, 0.8114], ["H", "4e", 0.3106, 0.7219, 0.9832]], "relaxed_in": "r²SCAN+U (U = 2.3 eV on Co)", "starting_structure": "a measured one from the Crystallography Open Database"}, "ground_state": {"method": "r²SCAN+U", "program": "dft", "energy_above_hull_meV_per_atom": 0, "magnetic_order": "antiferromagnetic"}, "notes_on_the_results": {"notes": ["Electrons, whose edge lies at the zone-boundary point k = (0.5, 0, 0): 23.1 mₑ along b, 120 at 9° from the normal to the ab plane and 140 at 9° from a, with a harmonic mean of 51. Their density-of-states mass, with all bands and valleys, is 15.3 mₑ. At the edge's own wavevector, the next band of its spin lies 1.06 eV higher. Among the states within 0.1 eV of the edge, that vertical distance falls to about 0.21 eV.", "HSE06 puts the conduction bottom at Γ, so the electrons' masses may differ from these."], "on_the_method": {"known_error": "We have no test on magnets or on bands as narrow as its electrons' and holes', whose masses depend strongly on the functional and the U, and whose real carriers often hop as small polarons."}}, "run_times": {"this_property": ["r²SCAN+U single point with band energies, 5 runs (30 atoms, 120 k-points, spin-polarised): from 40 s (bands at 63 k-points) to 76 s (bands at 320 k-points) on 16 vCPUs (AMD EPYC), summing to 4.8 min.", "BoltzTraP2, band interpolation and Boltzmann transport (30 atoms, 10 bands, 413 irreducible k-points): 7 s on 4 vCPUs (Intel Xeon).", "Together these used 77 vCPU-minutes."]}}